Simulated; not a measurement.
{"formula": "Ti3W2O12", "space_group": "Pbcn", "property": "band gap", "method": {"name": "HSE06, without phonons or spin–orbit coupling, but for the values that name the coupling", "program": "dft", "known_error": "In our tests on 25 oxides of early transition metals to which it gave 2 to 4 eV, HSE06 missed the measured gap, mostly an edge of absorption, by 0.4 eV on average, and was usually too wide."}, "notes": ["The change that spin–orbit coupling makes to the gap is from HSE06 made self-consistent with it.", "Coordinates of k are in the reciprocal axes of the conventional cell."], "structure": {"cell": {"a": 12.956, "b": 9.249, "c": 9.326}, "sites": [["Ti", "4c", 0, 0.025, 0.25], ["Ti", "8d", 0.1411, 0.3925, 0.615], ["W", "8d", 0.1208, 0.2481, 0.9677], ["O", "8d", 0.0219, 0.3146, 0.5668], ["O", "8d", 0.0676, 0.1383, 0.1222], ["O", "8d", 0.0915, 0.0895, 0.8415], ["O", "8d", 0.1373, 0.4132, 0.0842], ["O", "8d", 0.1628, 0.3559, 0.8034], ["O", "8d", 0.2459, 0.3146, 0.5052]], "relaxed_in": "r²SCAN", "starting_structure": "a calculated one from the Alexandria database"}, "values": {"band_gap_eV": 3.73, "gap_type": "indirect", "valence_top_at": "Γ", "conduction_bottom_at": "zone-boundary point k = (0, 0.5, 0)", "least_direct_gap_eV": 3.85, "least_direct_gap_at": "zone-boundary point k = (0, 0.5, 0)", "band_gap_with_spin_orbit_eV": 3.72, "least_direct_gap_with_spin_orbit_eV": 3.84}, "ground_state": {"method": "r²SCAN", "program": "dft", "energy_above_hull_meV_per_atom": 106, "band_gap_eV": 2.74, "band_gap_with_spin_orbit_eV": 2.73, "magnetic_order": "none"}, "run_times": {"this_property": ["HSE06 single point with band energies, 2 runs (68 atoms, 4 k-points): 37 s (bands at 1 k-point) and 46 s (bands at 6 k-points) on 32 vCPUs (AMD EPYC).", "HSE06+SOC single point with band energies (68 atoms, 4 k-points, bands at 1 k-point): 3.0 min on 32 vCPUs (AMD EPYC).", "Together these used 2.3 vCPU-hours."]}}